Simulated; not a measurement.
{"formula": "Ag6Zn", "space_group": "R-3m", "property": "orbital make-up of the electronic states", "method": {"name": "r²SCAN, with Löwdin's projections of the states", "program": "our DFT code", "known_error": "In our tests on 61 crystals, our DFT code and VASP agreed within 0.05 eV on a centre and 1 point on a share nine times in ten, but another choice of orbitals often changes a share by 10 to 60% of itself, and typically moves a centre by 0.1 eV, or by 0.3 for an early metal's d and 0.7 for a metal's p."}, "notes": ["Our DFT code projects the states on free atoms' orbitals, made orthogonal by Löwdin's method, and our own script averages over energy, so counts and shares are approximate.", "A shell's centre is the mean energy of the middle 80% of its filled states, over all its element's atoms, and its marks are the means around their 10% and 90% points. Its count includes its share of the bonds, so a formally empty shell has one too.", "In our tests against measurement (in arXiv:1505.05245 and arXiv:2007.11150), r²SCAN put the d states of Zn and Cd 1.6 to 3.2 eV too high.", "Energies are from the Fermi level, and states are counted down to −12 eV, or −17 for Zn 3d. A shell may have gaps between its marks, so its centre is a mean and needn't be a level. Weight in a distant band can pull a mark far out, and the centre too.", "Densities of states are of both spins, and are converged to about 5%, except beside narrow peaks and in dips. Those at the Fermi level are averaged over about 0.1 eV, so beside a steep edge they take in its tail."], "caution": "Some of these results are doubtful; see the notes after them.", "values": {"filled_shells": {"Ag 4d": {"electrons_per_atom": 9.9, "centre_eV": -4.87, "lower_mark_eV": -6.2, "upper_mark_eV": -3.6}, "Zn 3d": {"electrons_per_atom": 10.0, "centre_eV": -7.66, "lower_mark_eV": -7.7, "upper_mark_eV": -7.1}}, "states_at_the_fermi_level_per_eV_per_atom": 0.27, "mean_states_per_eV_per_atom_in_ranges_from_the_fermi_level": {"−1.5 to 0 eV": 0.26, "−0.3 to 0 eV": 0.28, "0 to 0.3 eV": 0.27, "0 to 1.5 eV": 0.26}, "shares_at_the_fermi_level_percent": {"Ag 4d": 12, "the rest": 88}, "states_at_the_fermi_level_per_eV_per_atom_of_its_element": {"Ag 4d": 0.039, "Zn 3d": 0.004}}, "structure": {"cell": {"a": 4.577, "c": 19.558}, "sites": [["Ag", "6c", 0, 0, 0.1401], ["Ag", "6c", 0, 0, 0.2875], ["Ag", "6c", 0, 0, 0.4289], ["Zn", "3a", 0, 0, 0]], "relaxed_in": "r²SCAN", "starting_structure": "a calculated one from the Alexandria database"}, "ground_state": {"method": "r²SCAN", "program": "our DFT code", "energy_above_hull_meV_per_atom": 39, "magnetic_order": "none"}, "notes_on_the_results": {"notes": ["Within 1.5 eV of the Fermi level the density of states, per eV and atom and averaged over about 0.1 eV, is highest (0.29) at −0.35 eV. Within 1.5 eV of the Fermi level it is lowest (0.22) at the upper end of that range.", "The rest of the states lies in shells that aren't named, such as most elements' outer s, or in no orbital, as between the atoms. At the Fermi level it is so large that the named shells are a poor description. Most metals' empty p shells aren't projected on, so their neighbours' counts and shares take in part of that weight."]}, "run_times": {"this_property": ["Our DFT code, r²SCAN single point with density of states (7 atoms, 9×9×9 k-mesh, 17×17×17 k-mesh for the density of states): 18 s on 16 vCPUs (AMD EPYC)."]}}